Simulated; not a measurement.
{"formula": "PbMnCl5", "space_group": "C2/c", "property": "magnetic ground state among collinear orders", "method": {"name": "r²SCAN+U+rVV10 (U = 1.7 eV on Mn)", "program": "dft", "known_error": "On oxides and halides with a U in our tests, it told rightly whether a magnet has a net moment or is an antiferromagnet in 158 of 184, missed measured ordered moments by 0.3 μB on average, and gave an order to 10 of 11 that really have none. Its competing phases and elements may have used any of our builds. Put on one zero, their energies agreed within 0.13 meV per atom in nine of ten, but about one magnetic run in fifty ended in another state."}, "notes": ["The moments are spins alone, and a site's is that within a sphere whose radius is about 0.4 of its atom's shortest bond.", "A label such as Cl2 counts that element's sites, in the structure's order.", "The values with spin–orbit coupling rest on a further run, with no atom moved and the spins started along c. All the others leave it out.", "In our tests on five chlorides and bromides, the gap in r²SCAN with a U was up to 1.5 eV too narrow."], "caution": "Some of these results are doubtful; see the notes after them.", "values": {"magnetic_order": "antiferromagnetic", "kind_of_order_is_decided_in_this_method": true, "net_moment_μB_per_formula_unit": 0.0, "site_moments_μB": {"Mn": [3.72, -3.72], "Cl2": [0.04, -0.04], "Cl3": [0.04, -0.04]}, "with_spin_orbit": {"sizes_of_spin_moments_μB": {"Mn": 3.72}}, "without_it_on_the_same_k_points": {"sizes_of_spin_moments_μB": {"Mn": 3.72}}, "list_of_orders": [{"order": "spins opposed in all of the Mn–Mn pairs at 5.39 Å and all at 6.40 Å", "energy_meV_per_magnetic_atom": -29}, {"order": "the ground state's order (spins opposed in all of the Mn–Mn pairs at 5.39 Å and none at 6.40 Å)", "energy_meV_per_magnetic_atom": -29}, {"order": "spins opposed in half of the Mn–Mn pairs at 5.39 Å and none at 6.40 Å", "energy_meV_per_magnetic_atom": -14.5}, {"order": "spins opposed in half of the Mn–Mn pairs at 5.39 Å and half at 6.40 Å", "energy_meV_per_magnetic_atom": -14.3}, {"order": "parallel spins", "energy_meV_per_magnetic_atom": 0}]}, "structure": {"cell": {"a": 8.952, "b": 9.141, "c": 9.584, "beta": 109.55}, "sites": [["Pb", "4e", 0, 0.067, 0.25], ["Mn", "4c", 0.25, 0.25, 0], ["Cl", "4e", 0, 0.761, 0.25], ["Cl", "8f", 0.0879, 0.3326, 0.1203], ["Cl", "8f", 0.2072, 0.0087, 0.0536]], "relaxed_in": "r²SCAN+U+rVV10 (U = 1.7 eV on Mn)", "starting_structure": "a calculated one from the Alexandria database"}, "ground_state": {"method": "r²SCAN+U+rVV10", "program": "dft", "energy_above_hull_meV_per_atom": 49}, "notes_on_the_results": {"notes": ["By their coarse meshes of k-points, the list's energies can be several meV off.", "Spins are opposed in all of the Mn–Mn pairs at 5.35 Å and in none at 6.40 Å. The spins form alternating (001) layers, 4.5 Å apart. The pairs that Cl bridges at over 140° are Mn–Cl–Mn at 5.35 Å (176°), all opposed.", "This is the lowest state found from 12 collinear starts. The list's distances and energies, per Mn, are from rougher runs with fewer k-points, on the structure relaxed from parallel spins. With the two compared states relaxed and with the full k-points, this state lies 30 meV per Mn below parallel spins. The list leaves out further states, from −13.9 up.", "The electrons with a U may settle in several states, and this is the lowest that a search found in this cell."]}}